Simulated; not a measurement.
{"formula": "Cu", "space_group": "R-3m", "property": "orbital make-up of the electronic states", "method": {"name": "r²SCAN, with Löwdin's projections of the states", "program": "our DFT code", "known_error": "In our tests on 61 crystals, our DFT code and VASP agreed within 0.05 eV on a centre and 1 point on a share nine times in ten, but another choice of orbitals often changes a share by 10 to 60% of itself, and typically moves a centre by 0.1 eV, or by 0.3 for an early metal's d and 0.7 for a metal's p."}, "notes": ["Our DFT code projects the states on free atoms' orbitals, made orthogonal by Löwdin's method, and our own script averages over energy, so counts and shares are approximate.", "A shell's centre is the mean energy of the middle 80% of its filled states, over all its element's atoms, and its marks are the means around their 10% and 90% points. Its count includes its share of the bonds, so a formally empty shell has one too.", "Energies are from the Fermi level, and states are counted down to −12 eV. A shell may have gaps between its marks, so its centre is a mean and needn't be a level. Weight in a distant band can pull a mark far out, and the centre too.", "Densities of states are of both spins, and are converged to about 5%, except beside narrow peaks and in dips. Those at the Fermi level are averaged over about 0.1 eV, so beside a steep edge they take in its tail."], "caution": "Some of these results are doubtful; see the notes after them.", "structure": {"cell": {"a": 2.526, "c": 18.635}, "sites": [["Cu", "3a", 0, 0, 0], ["Cu", "6c", 0, 0, 0.2224]], "relaxed_in": "r²SCAN", "starting_structure": "a calculated one from the Alexandria database"}, "values": {"filled_shells": {"Cu 3d": {"electrons_per_atom": 9.8, "centre_eV": -3.01, "lower_mark_eV": -4.6, "upper_mark_eV": -1.7}}, "states_at_the_fermi_level_per_eV_per_atom": 0.29, "mean_states_per_eV_per_atom_in_ranges_from_the_fermi_level": {"−1.5 to 0 eV": 0.34, "−0.3 to 0 eV": 0.31, "0 to 0.3 eV": 0.28, "0 to 1.5 eV": 0.26}, "shares_at_the_fermi_level_percent": {"Cu 3d": 34, "the rest": 66}, "states_at_the_fermi_level_per_eV_per_atom_of_its_element": {"Cu 3d": 0.097}}, "ground_state": {"method": "r²SCAN", "program": "our DFT code", "energy_above_hull_meV_per_atom": 6, "magnetic_order": "none"}, "notes_on_the_results": {"notes": ["Within 1.5 eV of the Fermi level the density of states, per eV and atom and averaged over about 0.1 eV, is highest (0.65) at the lower end of that range. Within 1.5 eV of the Fermi level it is lowest (0.23) at +1.35 eV.", "The rest of the states lies in shells that aren't named, such as most elements' outer s, or in no orbital, as between the atoms. At the Fermi level it is so large that the named shells are a poor description. Most metals' empty p shells aren't projected on, so their neighbours' counts and shares take in part of that weight.", "The remaining notes are on the crystal's structure and ground state.", "Another structure of this formula, a measured one (COD 9013014) in space group Fm-3m, lies 6 meV per atom below the crystal."]}, "run_times": {"this_property": ["Our DFT code, r²SCAN single point with density of states (3 atoms, 16×16×16 k-mesh, 30×30×30 k-mesh for the density of states): 11 s on 16 vCPUs (AMD EPYC)."]}}